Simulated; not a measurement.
{"series": "Ions by the loss of X from Si(Me-amd)X3, in the gas", "what_changes": "the ligand X", "about": "These values are gathered from the members' own records, and the series may have further members that aren't given here. A pair of members is compared in the methods that have both. The methods disagree on it if two put it in opposite orders, each by more than any stated margin, and it's otherwise too close to tell if one is within that margin. Signs are counted likewise. A percentage is null where the mean size is within the margin. Agreement between methods doesn't show that they're right.", "quantities": [{"quantity": "the threshold at 0 K of dissociative attachment, with the electron on what is lost, in eV", "methods_and_checks": ["A threshold is the least energy that an electron has to bring for the parts at rest, with no barrier or resonance calculated, and a negative one means that the step gives out energy. Single points in PySCF, in a triple-zeta basis with diffuse functions (quadruple zeta for CCSD(T)), on ωB97X-D3(BJ) structures, with a shared spin–orbit shift and, unless the value is vertical, zero-point energy. A member may never have been made. Each ion has the lowest form that any start reached. Other isomers weren't searched for, and may lie lower. Thresholds of attachment aren't checked against measurements."], "members": [{"member": "e⁻ + SiH3(Me-amd) → SiH2(Me-amd) + H⁻ (X = H)", "ωB97M-V": 3.15, "PBE0-D3(BJ)": 3.08, "r²SCAN-D4": 2.99, "B2GP-PLYP-D3(BJ)": 3.29, "CCSD(T)": 3.17}, {"member": "e⁻ + SiMe3(Me-amd) → SiMe2(Me-amd) + CH3⁻ (X = Me)", "ωB97M-V": 3.54, "PBE0-D3(BJ)": 3.48, "r²SCAN-D4": 3.41, "B2GP-PLYP-D3(BJ)": 3.56}, {"member": "e⁻ + SiF3(Me-amd) → SiF2(Me-amd) + F⁻ (X = F)", "ωB97M-V": 3.63, "PBE0-D3(BJ)": 3.44, "r²SCAN-D4": 3.46, "B2GP-PLYP-D3(BJ)": 3.52}, {"member": "e⁻ + SiCl3(Me-amd) → SiCl2(Me-amd) + Cl⁻ (X = Cl)", "ωB97M-V": 1.11, "PBE0-D3(BJ)": 0.99, "r²SCAN-D4": 0.89, "B2GP-PLYP-D3(BJ)": 1.07}, {"member": "e⁻ + Si(OMe)3(Me-amd) → Si(OMe)2(Me-amd) + OCH3⁻ (X = OMe, methoxo)", "ωB97M-V": 3.25, "PBE0-D3(BJ)": 3.03, "r²SCAN-D4": 3.04, "B2GP-PLYP-D3(BJ)": 3.25}], "agreement": {"margin": 0.05, "all methods": {"on_each_member's_sign": {"agree": 5, "disagree": 0}, "on_each_pair's_order": {"agree": 8, "disagree": 0, "too_close_to_tell": 2}}, "PBE0-D3(BJ) against ωB97M-V": {"on_each_member's_sign": {"agree": 5, "disagree": 0}, "on_each_pair's_order": {"agree": 8, "disagree": 0, "too_close_to_tell": 2}, "mean_difference": -0.132, "mean_absolute_difference_as_percent_of_the_mean_size": 4.5, "mean_absolute_difference_in_changes_between_members_as_percent_of_their_mean_size": 8.1}, "r²SCAN-D4 against ωB97M-V": {"on_each_member's_sign": {"agree": 5, "disagree": 0}, "on_each_pair's_order": {"agree": 8, "disagree": 0, "too_close_to_tell": 2}, "mean_difference": -0.178, "mean_absolute_difference_as_percent_of_the_mean_size": 6.1, "mean_absolute_difference_in_changes_between_members_as_percent_of_their_mean_size": 4.2}, "B2GP-PLYP-D3(BJ) against ωB97M-V": {"on_each_member's_sign": {"agree": 5, "disagree": 0}, "on_each_pair's_order": {"agree": 8, "disagree": 0, "too_close_to_tell": 2}, "mean_difference": 0.002, "mean_absolute_difference_as_percent_of_the_mean_size": 2.1, "mean_absolute_difference_in_changes_between_members_as_percent_of_their_mean_size": 10.3}}}, {"quantity": "the threshold at 0 K of dissociative ionisation, in eV", "methods_and_checks": ["A threshold is the least energy that an electron has to bring for the parts at rest, with no barrier or resonance calculated, and a negative one means that the step gives out energy. Single points in PySCF, in a triple-zeta basis with diffuse functions (quadruple zeta for CCSD(T)), on ωB97X-D3(BJ) structures, with a shared spin–orbit shift and, unless the value is vertical, zero-point energy. A member may never have been made. Each ion has the lowest form that any start reached. Other isomers weren't searched for, and may lie lower. The check that follows covers only the members that are marked as within it. On 16 measured thresholds of dissociative ionisation (of halomethanes, three hydrides and three carbonyls), ωB97M-V is off by a mean of 0.25 eV (2.1%), which passes the limit of 3% that was set beforehand, as do its trends."], "members": [{"member": "e⁻ + SiH3(Me-amd) → SiH2(Me-amd)⁺ (rearranged) + H + 2 e⁻ (X = H)", "note": "SiH2(Me-amd)⁺ has 1 new Si–N contact at a bonding distance (1.78 Å). So this value isn't comparable with an intact ion's.", "ωB97M-V": 8.19, "PBE0-D3(BJ)": 8.09, "r²SCAN-D4": 8.19, "B2GP-PLYP-D3(BJ)": 8.12, "CCSD(T)": 8.28}, {"member": "e⁻ + SiMe3(Me-amd) → SiMe2(Me-amd)⁺ + CH3 + 2 e⁻ (X = Me)", "ωB97M-V": 7.58, "PBE0-D3(BJ)": 7.45, "r²SCAN-D4": 7.38, "B2GP-PLYP-D3(BJ)": 7.48}, {"member": "e⁻ + SiF3(Me-amd) → SiF2(Me-amd)⁺ + F + 2 e⁻ (X = F)", "ωB97M-V": 11.67, "PBE0-D3(BJ)": 11.55, "r²SCAN-D4": 11.71, "B2GP-PLYP-D3(BJ)": 11.64}, {"member": "e⁻ + SiCl3(Me-amd) → SiCl2(Me-amd)⁺ + Cl + 2 e⁻ (X = Cl)", "ωB97M-V": 9.45, "PBE0-D3(BJ)": 9.43, "r²SCAN-D4": 9.47, "B2GP-PLYP-D3(BJ)": 9.37}, {"member": "e⁻ + Si(OMe)3(Me-amd) → Si(OMe)2(Me-amd)⁺ + OCH3 + 2 e⁻ (X = OMe, methoxo)", "ωB97M-V": 8.96, "PBE0-D3(BJ)": 8.74, "r²SCAN-D4": 8.81, "B2GP-PLYP-D3(BJ)": 8.97}], "agreement": {"margin": 0.05, "all methods": {"on_each_member's_sign": {"agree": 5, "disagree": 0}, "on_each_pair's_order": {"agree": 10, "disagree": 0}}, "PBE0-D3(BJ) against ωB97M-V": {"on_each_member's_sign": {"agree": 5, "disagree": 0}, "on_each_pair's_order": {"agree": 10, "disagree": 0}, "mean_difference": -0.118, "mean_absolute_difference_as_percent_of_the_mean_size": 1.3, "mean_absolute_difference_in_changes_between_members_as_percent_of_their_mean_size": 4.6}, "r²SCAN-D4 against ωB97M-V": {"on_each_member's_sign": {"agree": 5, "disagree": 0}, "on_each_pair's_order": {"agree": 10, "disagree": 0}, "mean_difference": -0.058, "mean_absolute_difference_as_percent_of_the_mean_size": 0.9, "mean_absolute_difference_in_changes_between_members_as_percent_of_their_mean_size": 6.9}, "B2GP-PLYP-D3(BJ) against ωB97M-V": {"on_each_member's_sign": {"agree": 5, "disagree": 0}, "on_each_pair's_order": {"agree": 10, "disagree": 0}, "mean_difference": -0.054, "mean_absolute_difference_as_percent_of_the_mean_size": 0.6, "mean_absolute_difference_in_changes_between_members_as_percent_of_their_mean_size": 2.9}}}, {"quantity": "the threshold at 0 K of dissociative attachment, with the electron on what remains, in eV", "methods_and_checks": ["A threshold is the least energy that an electron has to bring for the parts at rest, with no barrier or resonance calculated, and a negative one means that the step gives out energy. Single points in PySCF, in a triple-zeta basis with diffuse functions (quadruple zeta for CCSD(T)), on ωB97X-D3(BJ) structures, with a shared spin–orbit shift and, unless the value is vertical, zero-point energy. A member may never have been made. Each ion has the lowest form that any start reached. Other isomers weren't searched for, and may lie lower. Thresholds of attachment aren't checked against measurements."], "members": [{"member": "e⁻ + SiH3(Me-amd) → SiH2(Me-amd)⁻ + H (X = H)", "ωB97M-V": 2.31, "PBE0-D3(BJ)": 2.23, "r²SCAN-D4": 2.27, "B2GP-PLYP-D3(BJ)": 2.37, "CCSD(T)": 2.33}, {"member": "e⁻ + SiMe3(Me-amd) → SiMe2(Me-amd)⁻ (rearranged) + CH3 (X = Me)", "note": "SiMe2(Me-amd)⁻ has 1 stretched or broken Si–N bond (4.13 Å). So this value isn't comparable with an intact ion's.", "ωB97M-V": 2.78, "PBE0-D3(BJ)": 2.73, "r²SCAN-D4": 2.59, "B2GP-PLYP-D3(BJ)": 2.75}, {"member": "e⁻ + SiF3(Me-amd) → SiF2(Me-amd)⁻ (rearranged) + F (X = F)", "note": "SiF2(Me-amd)⁻ has 1 stretched or broken Si–N bond (3.40 Å). So this value isn't comparable with an intact ion's.", "ωB97M-V": 5.18, "PBE0-D3(BJ)": 5.2, "r²SCAN-D4": 5.35, "B2GP-PLYP-D3(BJ)": 5.27}, {"member": "e⁻ + SiCl3(Me-amd) → SiCl2(Me-amd)⁻ (rearranged) + Cl (X = Cl)", "note": "SiCl2(Me-amd)⁻ has 1 stretched or broken Si–N bond (4.08 Å). So this value isn't comparable with an intact ion's.", "ωB97M-V": 2.44, "PBE0-D3(BJ)": 2.54, "r²SCAN-D4": 2.56, "B2GP-PLYP-D3(BJ)": 2.47}, {"member": "e⁻ + Si(OMe)3(Me-amd) → Si(OMe)2(Me-amd)⁻ (rearranged) + OCH3 (X = OMe, methoxo)", "note": "Si(OMe)2(Me-amd)⁻ has 1 stretched or broken Si–N bond (4.03 Å). So this value isn't comparable with an intact ion's.", "ωB97M-V": 3.82, "PBE0-D3(BJ)": 3.72, "r²SCAN-D4": 3.72, "B2GP-PLYP-D3(BJ)": 3.98}], "agreement": {"margin": 0.05, "all methods": {"on_each_member's_sign": {"agree": 5, "disagree": 0}, "on_each_pair's_order": {"agree": 9, "disagree": 0, "too_close_to_tell": 1}}, "PBE0-D3(BJ) against ωB97M-V": {"on_each_member's_sign": {"agree": 5, "disagree": 0}, "on_each_pair's_order": {"agree": 10, "disagree": 0}, "mean_difference": -0.022, "mean_absolute_difference_as_percent_of_the_mean_size": 2.1, "mean_absolute_difference_in_changes_between_members_as_percent_of_their_mean_size": 7.0}, "r²SCAN-D4 against ωB97M-V": {"on_each_member's_sign": {"agree": 5, "disagree": 0}, "on_each_pair's_order": {"agree": 9, "disagree": 0, "too_close_to_tell": 1}, "mean_difference": -0.008, "mean_absolute_difference_as_percent_of_the_mean_size": 3.8, "mean_absolute_difference_in_changes_between_members_as_percent_of_their_mean_size": 13.2}, "B2GP-PLYP-D3(BJ) against ωB97M-V": {"on_each_member's_sign": {"agree": 5, "disagree": 0}, "on_each_pair's_order": {"agree": 10, "disagree": 0}, "mean_difference": 0.062, "mean_absolute_difference_as_percent_of_the_mean_size": 2.2, "mean_absolute_difference_in_changes_between_members_as_percent_of_their_mean_size": 6.2}}}]}